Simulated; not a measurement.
{"formula": "SrCa2Ge6", "space_group": "P6/mmm", "property": "optical response and colour of a metal", "method": {"name": "r²SCAN", "program": "dft", "known_error": "In our tests on 21 metals, its reflectance near 633 nm missed the measured one by 4 percentage points in the median, but by 19 to 28 in copper, TiN and AuAl₂, and in an earlier test by 38 in VN."}, "notes": ["The spectrum is that of independent particles, without local fields or spin–orbit coupling. The free electrons' damping isn't calculated, but taken as 0.1 eV. The transitions between bands are smeared by 0.1 eV, and their lifetimes, which would smooth peaks and dips, are left out.", "The lowest plasmon is taken as the first energy at which ε₁ rises through zero with an ε₂ under 2, or under 5 if that zero is sharp. The strongest peak of energy loss can lie far higher. Over 8 eV ε₁ often grazes zero, so the plasmon can be many eV wide, and another zero could have counted. Its energy hasn't been tested against measurement."], "structure": {"cell": {"a": 7.612, "c": 4.306}, "sites": [["Sr", "1a", 0, 0, 0], ["Ca", "2c", "1/3", "2/3", 0], ["Ge", "6k", 0.3364, 0, 0.5]], "relaxed_in": "r²SCAN", "starting_structure": "a calculated one from the Alexandria database"}, "values": {"unscreened_plasma_energy_of_free_electrons_eV": 5.42, "least_unscreened_plasma_energy_over_polarisations_eV": 3.78, "polarisation_of_plasmon_and_onset": "across c", "lowest_plasmon_eV": 13.49, "interband_onset_eV": null, "reflectance_percent": {"450 nm": 53, "550 nm": 51, "633 nm": 49, "650 nm": 48}, "permittivity_at_633_nm": {"ε1": -3.4, "ε2": 22}, "dip_in_reflectance": {"wavelength_nm": 650, "reflectance_percent": 48}, "interband_ε2": {"0.5 eV": 30, "0.75 eV": 58, "1 eV": 28, "1.25 eV": 16, "1.5 eV": 13, "2 eV": 22, "3 eV": 8.0, "5 eV": 7.1}, "plasmonic_quality_−ε1/ε2_at_633_nm": 0.16, "colour_CIELAB": {"L*": 76, "a*": -2, "b*": -2, "C*": 2}, "sunlight_absorbed_by_an_opaque_piece_percent": 39, "daylight_through_a_10_nm_film_percent": 39, "width_of_hyperbolic_range_eV": 0.0, "absorption_of_a_small_sphere_in_water_um2_per_um3": {"400 to 700 nm": 16, "700 to 1350 nm": 10}, "mean_interband_ε2_from_800_to_2500_nm": 29}, "ground_state": {"method": "r²SCAN", "program": "dft", "energy_above_hull_meV_per_atom": 141, "magnetic_order": "none"}, "notes_on_the_results": {"notes": ["A reflectance is a flat surface's at normal incidence, and the colour is that of its mirror reflection in daylight. They and ε are means over polarisations. The film is free-standing, and the sunlight is AM1.5G. The sphere is far smaller than the wavelength, and a value for a range is a mean over photon energy. The dip is the lowest clear local minimum from 390 to 750 nm, and its place is only rough.", "The crystal is so anisotropic that the film is calculated from the whole tensor of ε, and not from its mean. The film's value is the daylight that passes through flat grains which are much wider than the wavelength, averaged over all their orientations, for unpolarised light that falls face on. A single crystal 10 nm thick would pass 17 to 46%, depending on its orientation. A film whose grains are far smaller than its thickness would pass 30%, by Bruggeman's effective medium. We haven't tested either model of the grains against a measured film, and grains of a size between them can give a value outside both.", "The free electrons' plasma energy is 5.42 eV (6.1 across c and 3.8 along c). The plasmon is given for light polarised across c, where the crystal conducts best. That polarisation's ε₁ first rises through zero at 1.78 eV, but with an ε₂ of 24 that is too damped to count as a plasmon. The lowest zero that is sharp, or has little loss, is the plasmon at 13.49 eV.", "Up to 8 eV, the mean ε₂ of the transitions between bands has local peaks of 59 at 0.8 eV and 22 at 2.0 eV. For light polarised across c, the ε₂ of the transitions between bands is already over 1 at 0.3 eV, the lowest energy that is looked at, so no onset is given. A clear window, in which it stays under 1 just above the plasmon, is looked for only where the plasmon lies under 5 eV.", "At 633 nm, by axis, ε is −5.4 + 32i across c and 0.51 + 2.5i along c. Depending on the polarisation, it reflects 64% across c and 18% along c, a contrast of 46 points.", "Between 0.5 and 5 eV, a small sphere of it in water absorbs with its most prominent peak at 1.68 eV, where its cross-section for each volume is 23 μm² per μm³ and ε is −2.8 + 3.3i for the polarisation that absorbs most. By 5 eV that cross-section has risen further, to 66. The sphere's plasmon needs ε₁ near −3.5 and a small ε₂.", "From 1.91 eV to 6.04 eV, ε₁ is negative for one polarisation and positive for another, and that is the widest of several such stretches. But to count as hyperbolic it has to be larger in size than ε₂ in both, and no such range is 0.05 eV wide. Within that stretch it comes nearest at 2.44 eV, where ε is −13 + 16i across c and 5.2 + 2.4i along c."]}, "run_times": {"this_property": ["r²SCAN single point with independent-particle optics (9 atoms, 360 k-points, 136 bands, k·p interpolation between the k-points): 2.2 min on 4 vCPUs (Intel Xeon)."]}}